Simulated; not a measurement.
{"property": "adsorption energy", "adsorbate": "Mo(NtBu)2(NMe2)2", "adsorbate_name": "bis(tert-butylimido)bis(dimethylamido)molybdenum", "adsorbate_formula": "C12H30MoN4", "surface": "Ru(0001), with a quarter layer of O in hcp hollows (2×2)", "series": ["Adsorption of compounds of Mo on Ru(0001), with a quarter layer of O in hcp hollows (2×2), changing the ligands", "Adsorption of Mo(NtBu)2(NMe2)2 on metals with adsorbed O, changing the metal, with its usual cover of O", "Adsorption of Mo(NtBu)2(NMe2)2 on the metals, nitrides and oxides that meet in selective deposition, changing the surface", "Adsorption of Mo(NtBu)2(NMe2)2 on Ru(0001), changing how the surface is ended"], "definition": "The energy of the slab with one adsorbate, less those of the relaxed clean slab and the free adsorbate, so that a negative one means binding. It has no zero-point, thermal or spin–orbit term.", "method": "Plane-wave PAW DFT, with a dipole correction and Gaussian smearing of 0.2 eV, extrapolated to none. r²SCAN+rVV10 relaxed the slabs at a cutoff of 570 eV with a shifted 2×2 mesh, and their energies are single points with a shifted 3×3 mesh. rev-vdW-DF2 and vdW-DF2 each relaxed the lowest structure and its references again, with no search of its own (so a looser form may be lower in it) and with the slab scaled to its own lattice, at 510 eV (570 for vdW-DF2). The free adsorbate is in a box, at Γ with 0.01 eV of smearing, relaxed from a conformer that the learned potential OrbMol chose. The DFT code's cutoffs are the middle of a smooth edge, and its single points have its search for lower electronic states. The slab's runs have no spin, and that with the adsorbate was tested for a magnetic state.", "slab": "The slab was cut from the bulk crystal, with 4 atomic layers. The lowest 2 are held at the bulk's places. Its pattern was then repeated in a wider cell. Its cell has 112 Ru and 7 O, and one adsorbate on one side, which is 0.57 per nm².", "search": "The learned potential PET-MAD with D3 and another learned potential proposed poses from 240 starts and 48 further moves. DFT took a few steps in 9 trials, and went on to relax 3. The search was for the whole molecule, and didn't look for its reactions, whose products may lie much lower. Starts were put in contact, so a barrier may lie between the gas and a structure here.", "known_errors": "This sort of face wasn't checked against measurements. On others r²SCAN+rVV10 mostly bound small adsorbates too strongly, with mean errors of 23% for atoms, radicals and CO on bare metals, 31% for other molecules there and 41% on bare conducting compounds. Against the RPA on its own structures, on Cu, Ru, Mo and TiN, r²SCAN+rVV10 bound molecules more strongly by 0.42 eV on average (44%, in 38 cases), and atoms and radicals by 0.45 eV (12%, in 17). rev-vdW-DF2 did so by 21% and 13%. In 70 random cases, two searches that were at least as thorough as this one differed by over 0.05 eV in five (by up to 1.2 eV, or about 50%), and in a sixth only one of them found a minimum with the molecule whole. So a lower structure is missed in a few per cent or more. In 25 cases, 1.3 to 2 times the area moved the energy by 0.02 eV on average (1%), and 0.19 at most. On ten metallic faces two more held layers moved CO's and O's energies by 0.06 eV on average (2%), and by 0.13 at most.", "adsorption_energy_eV": {"r²SCAN+rVV10": -3.35, "rev-vdW-DF2": -2.72, "vdW-DF2": -1.42}, "agreement": "The 3 functionals agree on the sign. They span 1.93 eV, or 58% of r²SCAN+rVV10's value.", "log10_of_the_desorption_rate_per_s": {"about": "Only an estimate, which takes the binding energy for the barrier. Its prefactor of 1e16 per second is assumed, and could be off by two or three powers of ten. Each 0.1 eV of error in the energy is about another, and r²SCAN+rVV10 mostly binds too strongly, so the true rate is probably higher, and may lie outside the range. A reaction may come first.", "150 °C": {"r²SCAN+rVV10": -24, "range_over_the_functionals": [-24, -1]}, "300 °C": {"r²SCAN+rVV10": -13, "range_over_the_functionals": [-13, 4]}}, "in_r²SCAN+rVV10": {"geometry": {"about": "A bond here is a distance within 0.4 Å of the sum of two covalent radii, or 0.3 Å with H.", "binding": "Its Mo is bonded to 1 O and 1 Ru of the surface; 2 of its N are each bonded to 1 Ru of the surface; 1 of its N is bonded to 2 Ru of the surface; 1 of its C is bonded to 1 Ru of the surface.", "bonds_to_the_surface": {"adsorbate Mo (which had bonds to 4 N) to surface Ru (which had 1 O among its neighbours)": {"ang": [2.64], "bond_index_ICOBI": [0.25]}, "adsorbate Mo (which had bonds to 4 N) to surface O (which had bonds to 3 Ru)": {"ang": [2.04], "bond_index_ICOBI": [0.54]}, "adsorbate N (which had bonds to 2 C and 1 Mo) to surface Ru": {"ang": [2.23, 2.23], "bond_index_ICOBI": [0.4, 0.4]}, "adsorbate N (which had bonds to 1 C and 1 Mo) to surface Ru (which had 1 O among its neighbours)": {"ang": [2.24, 2.25], "bond_index_ICOBI": [0.36, 0.36]}, "adsorbate C (which had bonds to 1 C and 3 H) to surface Ru": {"ang": [2.49], "bond_index_ICOBI": [0.1]}}, "height_of_its_lowest_N_over_the_outermost_O_ang": 0.83, "its_most_changed_bonds_free_and_adsorbed_ang": {"Mo–N": [[1.969, 2.27], [1.969, 2.269], [1.756, 1.976], [1.756, 1.752]], "C–N": [[1.438, 1.518], [1.447, 1.475], [1.447, 1.475], [1.447, 1.474]], "C–H": [[1.091, 1.11], [1.091, 1.109], [1.099, 1.081], [1.099, 1.091]]}, "largest_move_in_the_slab_but_for_H_ang": {"Ru": 0.22}, "shortest_distance_to_its_periodic_images_ang": 6.32}, "parts_of_the_energy_eV": {"straining_the_slab": 1.12, "straining_the_adsorbate": 3.76, "between_its_periodic_images_without_the_slab": 0.0, "joining_the_two_in_those_shapes": -8.23}, "rVV10's_term_within_the_whole_eV": -1.8, "bader_charges_e": {"net_on_the_adsorbate's_atoms": 0.14, "at_its_closest_bonds_before_and_after": {"adsorbate Mo (which had bonds to 4 N)": [2.28, 2.16], "surface O (which had bonds to 3 Ru)": [-0.93, -1.04], "adsorbate N (which had bonds to 2 C and 1 Mo)": [-1.19, -1.08], "adsorbate N (which had bonds to 1 C and 1 Mo)": [-1.16, -1.09]}}, "dipole_of_the_free_adsorbate_debye": 0.07, "work_function_clean_and_covered_eV": [5.29, 3.77], "d_band_centre_of_the_clean_site_from_the_fermi_level_eV": {"Ru": -1.81}, "other_relaxed_structures": [{"binding": "Its Mo is bonded to 1 O of the surface; 3 of its N are each bonded to 1 Ru of the surface.", "closest_bonds": ["adsorbate Mo (which had bonds to 4 N) to surface O (which had bonds to 3 Ru), 2.08 Å", "adsorbate N (which had bonds to 2 C and 1 Mo) to surface Ru (which had 1 O among its neighbours), 2.21 Å"], "energy_from_the_same_zero_eV": -3.17}], "structure": {"about": "In Å, from the slab's nearest atom, with z along the outward normal.", "cell_ang": [[14.271, 0.0, 0.0], [-7.136, 12.359, 0.0], [0.0, 0.0, 31.0]], "adsorbate": ["Mo -1.12 -1.29 1.12", "C 0.01 -1.91 4.94", "C -0.61 -0.71 4.21", "C 0.38 0.46 4.21", "C -1.89 -0.30 4.95", "N -0.94 -1.09 2.85", "H 0.95 -2.21 4.48", "H -0.67 -2.76 4.95", "H 0.22 -1.62 5.98", "H -0.05 1.34 3.72", "H 0.63 0.73 5.23", "H 1.30 0.20 3.69", "H -2.61 -1.11 4.97", "H -2.35 0.57 4.49", "H -1.64 -0.04 5.98", "C -3.97 -2.69 2.62", "C -3.09 -3.57 1.73", "C -2.10 -4.32 2.62", "C -4.00 -4.61 1.10", "N -2.38 -2.75 0.68", "H -3.38 -1.91 3.10", "H -4.78 -2.24 2.05", "H -4.41 -3.32 3.40", "H -1.53 -5.05 2.05", "H -1.41 -3.62 3.10", "H -2.65 -4.84 3.40", "H -4.81 -4.13 0.53", "H -4.52 -5.22 1.84", "H -3.40 -5.35 0.52", "C -3.75 0.41 1.63", "N -2.48 0.51 0.90", "C -1.82 1.69 1.50", "H -4.35 -0.42 1.28", "H -3.57 0.28 2.71", "H -4.33 1.33 1.50", "H -0.81 1.84 1.13", "H -1.78 1.56 2.59", "H -2.41 2.60 1.30", "C 1.94 -1.56 1.50", "N 0.86 -2.38 0.90", "C 0.94 -3.65 1.63", "H 1.94 -0.53 1.12", "H 2.92 -2.01 1.30", "H 1.80 -1.52 2.58", "H 0.21 -4.36 1.28", "H 0.79 -3.49 2.71", "H 1.94 -4.09 1.50"], "nearest_atoms_of_the_slab": ["O 0.00 0.00 0.00", "O -5.13 -1.68 -0.17", "O -0.93 -5.32 -0.17", "Ru -4.03 -4.65 -1.39", "Ru -2.91 0.67 -1.28", "Ru 1.08 -2.78 -1.28", "Ru -3.40 -2.00 -1.18", "Ru -1.49 -3.65 -1.18", "O 4.16 -3.44 -0.18", "O -4.00 3.64 -0.18", "Ru 1.67 -0.20 -1.35", "Ru -0.43 1.62 -1.35", "Ru -6.13 -2.91 -1.34", "Ru -2.01 -6.49 -1.34", "Ru -0.92 -1.07 -1.50", "Ru -2.38 3.33 -1.32", "Ru 3.63 -1.88 -1.32", "Ru -4.42 -7.31 -1.33", "Ru -6.60 -5.43 -1.33", "Ru -5.56 -0.12 -1.32", "Ru 0.68 -5.53 -1.32", "O -6.04 -6.97 -0.17", "Ru -5.07 2.38 -1.31", "Ru 3.08 -4.68 -1.31", "Ru 4.10 0.62 -1.32", "Ru 0.03 4.15 -1.32"]}}, "as_the_other_functionals_relaxed_it": {"rev-vdW-DF2": {"lattice_longer_by_percent": 0.5, "bond_from_its_Mo_to_Ru_ang": 2.65}, "vdW-DF2": {"lattice_longer_by_percent": 3.6, "binding": "Its Mo is bonded to 1 O of the surface; 2 of its N are each bonded to 1 Ru of the surface.", "bond_from_its_Mo_to_O_ang": 2.37}}, "orbital_levels_from_the_vacuum_eV": {"about": "An empty level within 1.2 eV of the vacuum is left out.", "r²SCAN+rVV10": {"free_adsorbate": {"highest_filled": -4.57}}}, "runs_below": "They are those on the slab with its adsorbate, and any that ran out of memory. The references' had like inputs, and are left out with their warnings. The first steps were stopped after six on purpose, which the DFT code can call a failure.", "run_times": ["relaxations with a learned potential, and not DFT (166 atoms): 57 s on one shared H100.", "search for poses with the learned potential PET-MAD-S 1.6.0 and D3 (166 atoms): 2,136 s on 16 vCPUs (AMD EPYC).", "r²SCAN+rVV10 first steps from several poses in the DFT code, 3 runs (166 atoms): 462 to 2,083 s each on 16 vCPUs (AMD EPYC).", "r²SCAN+rVV10 relaxation, 3 runs (166 atoms): 1,185 to 1,596 s each on 16 vCPUs (AMD EPYC).", "r²SCAN+rVV10 single point (166 atoms): 2,875 s on 60 vCPUs (Intel Xeon).", "r²SCAN+rVV10 single point (166 atoms): 683 s on 32 vCPUs (AMD EPYC).", "rev-vdW-DF2 relaxation (166 atoms): 844 s on 16 vCPUs (AMD EPYC).", "rev-vdW-DF2 single point (166 atoms): 154 s on 32 vCPUs (AMD EPYC).", "vdW-DF2 relaxation (166 atoms): 2,127 s on 16 vCPUs (AMD EPYC).", "vdW-DF2 single point (166 atoms): 231 s on 32 vCPUs (AMD EPYC).", "run in the DFT code that needed more memory: 26 s on 8 vCPUs (AMD EPYC)."]}